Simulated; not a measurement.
{"formula": "LiYMgCl6", "space_group": "P-31c", "property": "Bader charges", "method": {"name": "r²SCAN, with Bader's analysis of the density", "program": "our DFT code", "known_error": "In our tests on over 100 crystals, our DFT code's and VASP's mean charges of an element differed by 0.01 e in the median, and by about 0.3 e at most, in perchlorates, where our DFT code's match a calculation with all the electrons."}, "notes": ["A Bader charge is not an oxidation state: in a salt it's usually smaller, and in an alloy it also counts how the atoms share the space.", "Our own script averages the atoms' charges, and gives any maximum of the density on a bond between two like atoms of a non-metal or metalloid to those atoms.", "The remaining notes are on the crystal's structure and ground state.", "The gap of a halide in r²SCAN is typically 25 to 35% too narrow, by our tests."], "structure": {"cell": {"a": 6.502, "c": 11.702}, "sites": [["Li", "2b", 0, 0, 0], ["Y", "2c", "1/3", "2/3", 0.25], ["Mg", "2d", "2/3", "1/3", 0.25], ["Cl", "12i", 0.0156, 0.35, 0.6274]], "relaxed_in": "r²SCAN", "starting_structure": "a calculated one from the Alexandria database"}, "values": {"mean_charges_e": {"Li": 0.93, "Y": 2.19, "Mg": 1.74, "Cl": -0.81}, "mean_basin_volumes_Å3": {"Li": 4.2, "Y": 13.9, "Mg": 5.5, "Cl": 31.8}}, "ground_state": {"method": "r²SCAN", "program": "our DFT code", "energy_above_hull_meV_per_atom": 20, "magnetic_order": "none"}, "run_times": {"this_property": ["Our DFT code, r²SCAN single point with Bader charges (18 atoms, 144 k-points): 11 s on 4 vCPUs (AMD EPYC)."]}}